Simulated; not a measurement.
{"formula": "Sm2Sn2O7", "space_group": "Fd-3m", "property": "lattice thermal conductivity", "of": {"temperature_K": 600}, "method": {"name": "the phonons' Boltzmann equation with three-phonon, four-phonon and isotope scattering, and wave-like tunnelling between branches, on forces from r²SCAN", "program": "Our DFT code, phono3py 4.13 and FourPhonon 1.3, with our own scripts for the force constants", "known_error": "In our test of r²SCAN near 300 K on 7 crystals with such strongly damped phonons, it was typically a factor of 1.4 from the measured value, and mostly too low."}, "notes": ["The crystal is taken as perfectly ordered, and any mixing of its elements on one kind of site, as in a solid solution, would usually lower the conductivity, and greatly if their masses differ widely.", "The conductivity is a mean over directions, for the perfect lattice as it is at 0 K, whether or not that survives to this temperature.", "The force constants were fitted to the forces in 32 randomly displaced supercells, with Born charges found by perturbation theory in our DFT code with r²SCAN.", "The strongest bonds set the cubic forces' share, which says little of a loosely held atom.", "The carriers' medians are weighted by the heat that each mode carries, and that of the free path needn't be the product of the other two. These medians follow whichever modes still carry the heat, so more scattering can raise them.", "Branches are counted from the lowest at each wavevector.", "The phonons' mesh has 343 wavevectors, and a listed mode's share of the heat is that of all its equivalent wavevectors together. The modes nearest Γ also stand for the longer waves that the mesh misses, so their shares, and those of the lowest frequencies, depend on the mesh. The four-phonon rates are sampled at random, so the lifetime and share of a mode that is scattered mostly that way can be far off.", "Tunnelling between branches is in the conductivity, and is left out of the shares of the heat and of the medians.", "The 4f levels of Sm, which scatter phonons and hold heat in a real crystal, are left out.", "Wavevectors q are in the reciprocal axes of the conventional cell.", "Our tests of these vibrations against measurement had no crystal with a partly filled 4f shell in the core.", "The values leave out spin–orbit coupling.", "The remaining notes are on the crystal's structure and ground state.", "Sm is calculated as trivalent, with its 4f electrons held in the core, so their moment and levels are left out. Its PAW file is pslibrary's, regenerated with an added f projector that was set by agreement with VASP.", "Sm's empty 4f level may really lie below the conduction band, and narrow the gap.", "The gap in r²SCAN is usually too narrow, unless a real 4f level lies inside it.", "The ground state's values with spin–orbit coupling are our DFT code's without it, plus the changes that VASP finds in r²SCAN, since our DFT code can't add it with our PAW files that hold 4f electrons in the core."], "caution": "Some of these results are doubtful; see the notes after them.", "values": {"conductivity_W_per_m_K": 2.7, "isotopically_pure_conductivity_W_per_m_K": 2.7, "conductivity_in_100_nm_grains_W_per_m_K": 2.0, "frequency_below_which_heat_is_carried_in_100_nm_grains_cm-1": {"50%": 56, "90%": 255}, "percent_of_heat_by_the_lowest_three_branches_in_100_nm_grains": 59, "lattice_thermal_diffusivity_mm2_per_s": 0.91, "isochoric_heat_capacity_MJ_per_m3_K": 2.92, "heat_carriers": {"median_free_path_nm": 40, "median_speed_km_per_s": 3.4, "median_lifetime_ps": 9.1, "percent_of_heat_capacity_that_carries_half_the_heat": 0.2}, "frequency_below_which_heat_is_carried_cm-1": {"50%": 51, "90%": 208}, "percent_of_heat_by_frequency_cm-1": {"0 to 50": 35, "50 to 100": 45, "100 to 150": 6, "150 to 200": 4, "200 to 250": 3, "250 to 300": 2, "300 to 350": 0, "350 to 400": 1, "over 400": 4}, "percent_of_heat_by_branch": {"1": 24, "2": 24, "3": 24, "4": 0, "5": 1, "6": 7, "7 to 66": 20}, "modes_that_carry_the_most_heat": [{"branch": 3, "at": "q = (1/7, 1/7, 1/7)", "equivalent_wavevectors": 8, "frequency_cm-1": 50, "speed_km_per_s": 6.3, "lifetime_ps": 11, "percent_of_heat": 12.6}, {"branch": 1, "at": "q = (1/7, 1/7, 1/7)", "equivalent_wavevectors": 8, "frequency_cm-1": 28, "speed_km_per_s": 3.4, "lifetime_ps": 34, "percent_of_heat": 11.4}, {"branch": 2, "at": "q = (1/7, 1/7, 1/7)", "equivalent_wavevectors": 8, "frequency_cm-1": 28, "speed_km_per_s": 3.4, "lifetime_ps": 34, "percent_of_heat": 11.4}, {"branch": 3, "at": "q = (2/7, 0, 0)", "equivalent_wavevectors": 6, "frequency_cm-1": 58, "speed_km_per_s": 6.1, "lifetime_ps": 15, "percent_of_heat": 11.2}, {"branch": 1, "at": "q = (2/7, 2/7, 0)", "equivalent_wavevectors": 12, "frequency_cm-1": 44, "speed_km_per_s": 2.9, "lifetime_ps": 13, "percent_of_heat": 3.8}, {"branch": 6, "at": "q = (3/7, 1/7, 1/7)", "equivalent_wavevectors": 24, "frequency_cm-1": 92, "speed_km_per_s": 5.2, "lifetime_ps": 2.2, "percent_of_heat": 3.6}, {"branch": 2, "at": "q = (3/7, 1/7, 1/7)", "equivalent_wavevectors": 24, "frequency_cm-1": 52, "speed_km_per_s": 3.0, "lifetime_ps": 6.1, "percent_of_heat": 3.5}, {"branch": 2, "at": "q = (2/7, 2/7, 0)", "equivalent_wavevectors": 12, "frequency_cm-1": 46, "speed_km_per_s": 3.4, "lifetime_ps": 7.4, "percent_of_heat": 2.9}], "heat_capacity_weighted_anharmonic_linewidth_percent_of_frequency": 6.4, "cubic_forces_at_classical_thermal_displacements_percent_of_harmonic": 19, "four_phonon_percent_of_heat_carrying_phonons_scattering": 15, "tunnelling_percent_of_conductivity": 23}, "structure": {"origin_choice": 2, "cell": {"a": 10.526}, "sites": [["Sm", "16c", 0, 0, 0], ["Sn", "16d", 0.5, 0.5, 0.5], ["O", "8a", 0.125, 0.125, 0.125], ["O", "48f", 0.4154, 0.125, 0.125]], "relaxed_in": "r²SCAN", "starting_structure": "a calculated one from the Materials Project"}, "ground_state": {"method": "r²SCAN", "program": "our DFT code", "energy_above_hull_meV_per_atom": 0, "magnetic_order_without_4f_moments": "none"}, "notes_on_the_results": {"notes": ["The conductivity would be 16% higher without four-phonon scattering, and unchanged in the relaxation-time approximation.", "Our own correction for the longest sound waves, which phono3py's mesh samples poorly, gives 18% of the conductivity.", "The grains' walls are taken to scatter every phonon. The conductivity in grains includes 0.61 W/(m K) of tunnelling, which was calculated again with the walls' scattering added to the modes' widths.", "Tunnelling isn't calculated again for the mean values without four-phonon scattering and with one isotope of each element, but is held at 0.61 W/(m K).", "By the fitted force constants, the lowest optical mode at Γ is 63 cm⁻¹, with 99% of its kinetic energy on Sm; and the lowest mode of the waves that double the cell, at L, is 66 cm⁻¹, moving the atoms mostly across the wavevector, with 100% of its kinetic energy on Sm. A mode can be low because its atoms are heavy, so these shares needn't show which atom is held most loosely.", "At 600 K its phonons are strongly damped. Heat then also shifts their frequencies, which is left out, and can change the value by a third or more.", "A separate calculation of its harmonic spectrum, by frozen waves, found no imaginary mode at its own wavevectors."]}, "run_times": {"this_property": ["Drawing of randomly displaced supercells: 1 s on 4 vCPUs (AMD EPYC).", "Our DFT code, r²SCAN single point, 24 runs: from 10 s (110 atoms, 2 k-points) to 31 s (110 atoms, 2×2×2 k-mesh) on 16 vCPUs (AMD EPYC), summing to 5.7 min.", "Our DFT code, r²SCAN single point, 12 runs: from 20 s (88 atoms, 2 k-points) to 26 s (66 atoms, 4 k-points) on 4 vCPUs (AMD EPYC), summing to 4.7 min.", "Our DFT code, r²SCAN DFPT permittivity and Born charges with their ground state (22 atoms, 3×3×3 k-mesh, 4×4×4 k-mesh for the field's response in a reduced basis): 1.9 min on 16 vCPUs (AMD EPYC).", "phono3py and FourPhonon, phonon Boltzmann transport with three-phonon scattering and randomly sampled four-phonon processes, after a fit of force constants to given forces (22 atoms, 343 three-phonon q-points): 97 s on 16 vCPUs (AMD EPYC).", "Together these used 2.8 vCPU-hours."]}}